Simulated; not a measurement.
{"formula": "Mg5Pt10Si16", "space_group": "F-43m", "property": "phonon spectrum", "method": {"name": "harmonic phonons by finite displacements in r²SCAN", "program": "The DFT code for the forces and phonopy 4.13 for the interpolation, with our own scripts for the force constants and sums", "known_error": "In our tests on crystals that r²SCAN makes metals without moments, the entropy at 298 K was typically 2% from the measured one and at worst 13% too low (13 crystals), the highest optical frequency at Γ, without any longitudinal shift, typically 4% and at worst 14% (14), and the zone's boundary wasn't tested."}, "notes": ["The force constants are from frozen waves at 3 distinct wavevectors, on a superlattice that is at least 17 Å across.", "The electrons are smeared by 0.15 eV, which weakens any anomaly that comes from the Fermi surface.", "The sums over the modes are given whether or not the crystal survives to each temperature, and leave out anharmonicity, thermal expansion and the electrons' part.", "The k-points can move a metal's low modes far: in our tests a denser mesh raised one by half in one metal, and made a large imaginary one real in another.", "An instability that the Fermi surface causes between the calculated wavevectors could be missed, as could a weak one to a uniform strain.", "The Debye temperature is that of a Debye spectrum with the same mean frequency, and can lie far from the usual one, which rests on the sound waves.", "The dispersion's lines are in the reciprocal axes of the conventional cell, and run from Γ up to the wave that doubles the primitive cell. A point with * is interpolated, which is least sure for the lowest branches, and can make a real mode imaginary. Only the lowest and the highest modes are listed, and … stands for the rest.", "The values leave out spin–orbit coupling."], "structure": {"cell": {"a": 12.607}, "sites": [["Mg", "4a", 0, 0, 0], ["Mg", "16e", 0.3437, 0.3437, 0.3437], ["Pt", "16e", 0.1264, 0.1264, 0.1264], ["Pt", "24f", 0.268, 0, 0], ["Si", "16e", 0.5721, 0.5721, 0.5721], ["Si", "48h", 0.1834, 0.1834, 0.9559]], "relaxed_in": "r²SCAN", "starting_structure": "a measured one from the Crystallography Open Database"}, "values": {"has_imaginary_modes": false, "highest_frequency_cm-1": 487, "optical_frequencies_at_gamma_cm-1": [70, 70, 70, 73, 73, 73, 76, 76, 76, 86, 86, 102, 102, 102, 111, 128, 128, 128, 128, 128, 128, 128, 128, 133, 133, 133, 158, 164, 164, 164, 173, 173, 173, 183, 188, 188, 188, 196, 196, 196, 198, 198, 198, 214, 214, 214, 215, 215, 217, 222, 222, 222, 253, 253, 253, 270, 270, 294, 294, 294, 318, 318, 318, 322, 322, 322, 322, 322, 333, 333, 333, 334, 334, 334, 396, 396, 396, 396, 410, 413, 413, 413, 438, 438, 476, 476, 482, 482, 482, 487], "frequencies_at_zone_boundary_cm-1": {"L": [49, 49, 61, 61, 70, 72, 72, 79, 80, 82, 82, 82, 88, 88, 96, 99, 99, 104, 116, 116, 125, 128, 128, 129, 130, 130, 130, 134, 134, 155, 164, 164, 171, 172, 182, 182, 186, 191, 192, 192, 197, 197, 197, 200, 200, 203, 211, 212, 212, 219, 219, 220, 222, 222, 232, 244, 244, 244, 257, 257, 293, 298, 298, 306, 312, 312, 319, 319, 322, 325, 325, 327, 332, 332, 334, 342, 342, 392, 396, 401, 401, 404, 411, 411, 422, 435, 435, 474, 474, 481, 481, 484, 487], "X": [50, 50, 61, 61, 70, 77, 77, 81, 84, 84, 86, 87, 89, 92, 94, 94, 98, 103, 116, 116, 116, 124, 127, 127, 128, 133, 133, 136, 140, 153, 165, 165, 168, 174, 186, 186, 188, 193, 193, 193, 194, 194, 197, 202, 202, 204, 207, 212, 212, 218, 220, 220, 220, 227, 229, 238, 246, 247, 247, 260, 289, 289, 305, 309, 309, 313, 319, 321, 321, 321, 325, 328, 332, 333, 333, 346, 346, 390, 396, 402, 402, 403, 410, 410, 424, 433, 437, 472, 480, 480, 480, 481, 487]}, "dispersion_cm-1": {"(ζ, 0, 0)": {"ζ = 0": [0, 0, 0, 70, 70, 70, 73, 73, 73, 76, 76, 76, 86, 86, 102, 102, 102, 111, 128, 128, 128, 128, 128, 128, 128, 128, 133, 133, 133, 158, 164, 164, 164, 173, 173, 173, 183, "…", 413, 413, 413, 438, 438, 476, 476, 482, 482, 482, 487], "ζ = 1/2*": [35, 35, 60, 66, 66, 72, 74, 74, 77, 78, 80, 80, 88, 90, 99, 99, 101, 104, 120, 120, 122, "…", 474, 477, 481, 481, 482, 487], "ζ = 1": [50, 50, 61, 61, 70, 77, 77, 81, 84, 84, 86, 87, 89, 92, 94, 94, 98, 103, 116, 116, 116, "…", 472, 480, 480, 480, 481, 487]}, "(ζ, ζ, 0)": {"ζ = 0": [0, 0, 0, 70, 70, 70, 73, 73, 73, 76, 76, 76, 86, 86, 102, 102, 102, 111, 128, 128, 128, 128, 128, 128, 128, 128, 133, 133, 133, 158, 164, 164, 164, 173, 173, 173, 183, "…", 413, 413, 413, 438, 438, 476, 476, 482, 482, 482, 487], "ζ = 1/2*": [46, 49, 64, 65, 67, 70, 74, 77, 77, 79, 82, 83, 90, 91, 98, "…", 476, 479, 481, 484, 487], "ζ = 1": [50, 50, 61, 61, 70, 77, 77, 81, 84, 84, 86, 87, 89, 92, 94, 94, 98, 103, 116, 116, 116, "…", 472, 480, 480, 480, 481, 487]}, "(ζ, ζ, ζ)": {"ζ = 0": [0, 0, 0, 70, 70, 70, 73, 73, 73, 76, 76, 76, 86, 86, 102, 102, 102, 111, 128, 128, 128, 128, 128, 128, 128, 128, 133, 133, 133, 158, 164, 164, 164, 173, 173, 173, 183, "…", 413, 413, 413, 438, 438, 476, 476, 482, 482, 482, 487], "ζ = 1/4*": [31, 31, 54, 68, 68, 71, 72, 72, 75, 79, 79, 79, 88, 88, 100, 100, 101, 107, 121, 121, 127, 128, 128, "…", 436, 436, 475, 475, 481, 481, 483, 487], "ζ = 1/2": [49, 49, 61, 61, 70, 72, 72, 79, 80, 82, 82, 82, 88, 88, 96, 99, 99, 104, 116, 116, 125, 128, 128, "…", 435, 435, 474, 474, 481, 481, 484, 487]}}, "density_of_states": {"bin_width_cm-1": 25, "percent_of_modes": [0, 1, 6, 10, 5, 9, 5, 10, 11, 4, 2, 3, 9, 7, 0, 3, 6, 2, 1, 5]}, "mean_frequency_cm-1": 232, "mean_frequency_by_element_cm-1": {"Mg": 204, "Pt": 114, "Si": 315}, "debye_temperature_of_the_mean_frequency_K": 446, "widest_gap_cm-1": 44, "branch_groups": [{"branches": 29, "range_cm-1": [0, 140], "kinetic_energy_percent": {"Pt": 91}}, {"branches": 1, "range_cm-1": [152, 158], "kinetic_energy_percent": {"Pt": 90}}, {"branches": 30, "range_cm-1": [164, 270], "kinetic_energy_percent": {"Si": 48, "Mg": 47}}, {"branches": 17, "range_cm-1": [289, 346], "kinetic_energy_percent": {"Si": 94}}, {"branches": 8, "range_cm-1": [390, 424], "kinetic_energy_percent": {"Si": 97}}, {"branches": 2, "range_cm-1": [433, 438], "kinetic_energy_percent": {"Si": 96}}, {"branches": 6, "range_cm-1": [472, 487], "kinetic_energy_percent": {"Si": 99}}], "zero_point_energy_meV_per_atom": 43.2, "vibrational_free_energy_meV_per_atom": {"50 K": 43, "100 K": 40, "200 K": 25, "298 K": 1, "600 K": -114, "1000 K": -325}, "vibrational_entropy_J_per_K_mol_atoms": {"50 K": 2.5, "100 K": 8.4, "200 K": 19.5, "298 K": 27.8, "600 K": 44.1, "1000 K": 56.6}, "isochoric_heat_capacity_J_per_K_mol_atoms": {"50 K": 5.2, "100 K": 12.1, "200 K": 19.4, "298 K": 22.0, "600 K": 24.1, "1000 K": 24.6}, "isochoric_specific_heat_at_298_K_J_per_g_K": 0.271, "mean_on_site_force_constant_N_per_m": {"Mg": 62, "Pt": 189, "Si": 183}, "rms_displacement_along_one_axis_at_298_K_Å": {"Mg": 0.099, "Pt": 0.071, "Si": 0.074}, "rms_displacement_along_one_axis_at_0_K_Å": {"Mg": 0.06, "Pt": 0.03, "Si": 0.047}}, "ground_state": {"method": "r²SCAN", "program": "dft", "energy_above_hull_meV_per_atom": 0, "magnetic_order": "none"}, "notes_on_the_results": {"notes": ["The zone's boundary is listed only where a wave doubles the cell. The softest mode there has 85% of its kinetic energy on Pt, and moves the atoms mostly across the wavevector."]}, "run_times": {"this_property": ["r²SCAN single point, 49 runs: from 18 s (31 atoms, 6×6×6 k-mesh) to 5.6 min (62 atoms, 108 k-points) on 16 vCPUs, summing to 2.3 h.", "phonopy, phonon spectrum and thermal properties from given force constants (31 atoms): 2 s on 4 vCPUs (AMD EPYC).", "phonopy, phonon density of states from given force constants (31 atoms): 2 s on 4 vCPUs (AMD EPYC).", "phonopy, phonon dispersion from given force constants (31 atoms): 2 s on 4 vCPUs (AMD EPYC).", "Together these used 38 vCPU-hours."]}}